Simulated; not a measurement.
{"formula": "K3CrPu2Se6", "space_group": "C2/m", "property": "relaxed structure and formation energy", "method": {"name": "r²SCAN+rVV10", "program": "dft", "known_error": "On compounds of Pa to Cm in our tests, with or without rVV10, it missed over 50 measured formation enthalpies by 0.07 to 0.08 eV per atom and 147 volumes by 2.2% on average."}, "notes": ["A learned potential took the relaxation's first steps, and DFT finished it. No distortion of lower symmetry was looked for, except any that an order of spins or orbitals brings, so the crystal may be unstable against one.", "The hull is built from a list of measured and predicted phases of these elements, in the same method. Most of those were relaxed by a learned potential and then loosely by DFT, which in a few left the potential's cell as it was.", "In our tests the cohesive energies of 22 transition metals missed by 0.4 eV per atom on average, and a compound carries its elements' errors in proportion.", "In our tests the cohesive energies of Th to Cm missed by up to 1 eV per atom.", "The density takes Pu's mass number as 244.", "A label such as K1 counts that element's sites, in the structure's order.", "Our list of phases has no other structure of this formula, so none was compared.", "A partly filled 5f shell has several states in r²SCAN, and a calculation can end in one that is up to 0.1 eV per atom above the lowest, with another gap and another ranking of the magnetic orders.", "The moments on plutonium are the spins alone, without the orbital moment, which opposes the spin and is usually as large or larger. The real moments on plutonium, and their order, may be quite different, or they may vanish. With five 5f electrons plutonium's real moment is about 1 μB at most, and with six it is zero, so a larger spin here doesn't mean a larger real moment.", "Plutonium has no stable isotope, so this crystal is radioactive.", "r²SCAN+rVV10 can choose the wrong magnetic order, or give one to a crystal that really has none."], "values": {"formation_energy_eV_per_atom": -1.553, "energy_above_hull_meV_per_atom": 49, "cohesive_energy_eV_per_atom": 4.06, "band_gap_eV": 0.35, "gap_is_direct": false, "least_direct_gap_eV": 0.41, "density_g_per_cm3": 5.62, "volume_Å3_per_atom": 27.83, "magnetic_order": "ferromagnetic", "kind_of_order_is_decided_in_this_method": true, "net_moment_μB_per_formula_unit": 13.0, "dimensions_of_bonding": 3, "is_polar": false, "nearest_neighbours_Å": {"Cr–Se": 2.65, "Pu–Se": 2.9, "K–Se": 3.22}, "neighbours": {"K1": "6 Se (4 at 3.22 and 2 at 3.41 Å) [KSe₆ octahedron, angles 73 to 107°]", "K2": "6 Se (2 at 3.22, 2 at 3.25 and 2 at 3.39 Å) [KSe₆ octahedron, angles 71 to 105°]", "Cr": "6 Se (4 at 2.65 and 2 at 2.67 Å) [CrSe₆ octahedron]", "Pu": "6 Se (2 at 2.90, 2 at 2.91 and 2 at 2.93 Å) [PuSe₆ octahedron, angles 77 to 97°]", "Se1": "1 Cr at 2.67 Å, 2 Pu at 2.91 Å and 3 K (2 at 3.25 and 1 at 3.41 Å)", "Se2": "1 Cr at 2.65 Å, 2 Pu at 2.90 and 2.93 Å and 3 K (2 at 3.22 and 1 at 3.39 Å)"}, "lowest_mixture_of_other_formulas": [{"formula": "KPuSe2", "space_group": "R-3m", "share_of_atoms": 0.667, "formation_energy_eV_per_atom": -1.837, "structure_is_from": "Alexandria"}, {"formula": "KCrSe2", "space_group": "R-3m", "share_of_atoms": 0.333, "formation_energy_eV_per_atom": -1.133, "structure_is_by_analogy": true}], "energy_above_that_mixture_meV_per_atom": 49}, "structure": {"cell": {"a": 7.119, "b": 12.531, "c": 7.873, "beta": 107.98}, "sites": [["K", "2a", 0, 0, 0], ["K", "4g", 0, 0.3268, 0], ["Cr", "2d", 0, 0.5, 0.5], ["Pu", "4h", 0, 0.1651, 0.5], ["Se", "4i", 0.2621, 0, 0.7033], ["Se", "8j", 0.2186, 0.3476, 0.6987]], "relaxed_in": "r²SCAN+rVV10", "before_relaxation": {"source": "a calculated one from the Alexandria database", "space_group": "C2/m", "cell": {"a": 7.16, "b": 12.411, "c": 8.001, "beta": 107.45}, "sites": [["K", "2a", 0, 0, 0], ["K", "4g", 0, 0.3303, 0], ["Cr", "2d", 0, 0.5, 0.5], ["Pu", "4h", 0, 0.1663, 0.5], ["Se", "4i", 0.2536, 0, 0.6978], ["Se", "8j", 0.2222, 0.3435, 0.6971]]}}, "notes_on_the_results": {"notes": ["Through its 6 Se, Cr shares edges with 6 Pu. Through its 6 Se, Pu shares edges with 3 Cr and 3 Pu. That count leaves out K.", "The formation energy is relative to bcc K, antiferromagnetic bcc Cr, distorted δ-Pu (not its usual form, antiferromagnetic in r²SCAN+rVV10, unlike the real metal) and trigonal Se.", "The band gap is indirect, from Γ to the zone-boundary point k = (0, 1, 0.5). Both edges of the gap belong to the majority spin. The least direct gap within one spin lies at Γ. r²SCAN puts the filled 5f levels of plutonium too high and the empty ones too low, so the real gap may be much wider than r²SCAN's. Here k is in the reciprocal axes of the conventional cell.", "Its bands and formation energy have no values with spin–orbit coupling, since the run with it ended with other moments than the run without, which may or may not be the coupling's doing. In r²SCAN+rVV10 their gaps are 0.40 eV with it and 0.35 eV without it, on their own k-mesh."]}, "run_times": {"relaxation_and_ground_state": ["The learned potential PET-OMat, first guess at the structure, which DFT may not use (12 atoms): 7 s on 4 vCPUs (AMD EPYC).", "r²SCAN+rVV10 single point, 6 runs (12 atoms, spin-polarised): from 2.1 min to 5.2 min (both of those: 36 k-points, light settings) on 4 vCPUs (Intel Xeon), summing to 18 min.", "r²SCAN+rVV10 single point, 14 runs (spin-polarised): from 48 s (24 atoms, 20 k-points, light settings) to 28 min (48 atoms, 48 k-points) on 16 vCPUs (Intel Xeon), summing to 55 min.", "r²SCAN+rVV10 single point, 3 runs (spin-polarised): from 15 min (24 atoms, 96 k-points) to 82 min (48 atoms, 32 k-points) on 32 vCPUs (Intel Xeon), summing to 2.2 h.", "r²SCAN+rVV10 relaxation, 2 runs (spin-polarised): 5.3 min (12 atoms, 4×4×4 k-mesh, 6 steps) and 29 min (24 atoms, 96 k-points, 5 steps) on 16 vCPUs (Intel Xeon).", "r²SCAN+rVV10 relaxation (48 atoms, 18 k-points, spin-polarised, 6 steps): 2.2 h on 32 vCPUs (Intel Xeon).", "r²SCAN+rVV10 relaxation, with its SCF unconverged (48 atoms, 18 k-points, spin-polarised): 23 min on 16 vCPUs (Intel Xeon).", "r²SCAN+rVV10 single point with band energies, 3 runs (12 atoms, spin-polarised): from 62 s (36 k-points, bands at 14 k-points) to 4.1 min (192 k-points, bands at 129 k-points) on 16 vCPUs (Intel Xeon), summing to 7.9 min.", "r²SCAN+rVV10+SOC single point with band energies, 2 runs (12 atoms, 36 k-points): 14 min (with a search for the band edges over many further k-points) and 15 min (bands at 14 k-points) on 16 vCPUs (Intel Xeon).", "Together these used 179 vCPU-hours."]}}